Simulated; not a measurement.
{"formula": "Na2SrZnBi2", "space_group": "Pmc2_1", "property": "band gap", "method": {"name": "HSE06, without phonons or spin–orbit coupling, but for the values that name the coupling", "program": "dft", "known_error": "In our tests HSE06 closed several narrow gaps, of up to 0.3 eV, and an optical one of 0.75 eV. A zero can also be false where the real crystal has a lower symmetry."}, "caution": "The crystal's structure or ground state is in some doubt; see the notes after the results.", "structure": {"cell": {"a": 4.765, "b": 9.026, "c": 8.128}, "sites": [["Na", "2a", 0, 0.159, 0], ["Na", "2b", 0.5, 0.0772, 0.3253], ["Sr", "2a", 0, 0.4514, 0.3517], ["Zn", "2b", 0.5, 0.3228, 0.6996], ["Bi", "2a", 0, 0.1686, 0.618], ["Bi", "2b", 0.5, 0.3717, 0.0689]], "relaxed_in": "r²SCAN+rVV10", "starting_structure": "a calculated one from the Alexandria database"}, "values": {"band_gap_eV": 0.0, "band_gap_with_spin_orbit_eV": 0.0}, "ground_state": {"method": "r²SCAN+rVV10", "program": "dft", "energy_above_hull_meV_per_atom": 0, "band_gap_eV": 0.0, "band_gap_with_spin_orbit_eV": 0.0, "magnetic_order": "none"}, "notes_on_the_results": {"notes": ["The bands touch, cross or nearly do, so any gap is under 0.05 eV.", "The band edges aren't followed once the gap has closed, so how far the bands overlap or have crossed is unknown.", "When HSE06 is made self-consistent with spin–orbit coupling, any gap is still under 0.05 eV.", "The remaining notes are on the crystal's structure and ground state.", "The ground state's bands, in r²SCAN+rVV10, touch or overlap only slightly, and that functional can close a real gap."]}, "run_times": {"this_property": ["HSE06 single point with band energies (12 atoms, 54 k-points, bands at 5 k-points): 47 s on 16 vCPUs (Intel Xeon).", "HSE06+SOC single point with band energies (12 atoms, 54 k-points, bands at 2 k-points): 4.6 min on 32 vCPUs (Intel Xeon).", "Together these used 2.6 vCPU-hours."]}}